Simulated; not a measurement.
{"subject": "A step of wet etching: the Ti–O bond of Ti(OH)₂F–OTi(OH)₃, attacked in water by HCl, with 3 further water molecules", "context": "The cluster is a free molecule that stands for one site of TiO₂, with no lattice to hold it. A metal starts with at most four neighbours here, fewer than it has in many solids, and so may react far more easily than its film. Its levels include its uptake of water, which is taken to be fast, so they aren't like for like with a nonmetal's. It can take up only the case's own few waters, which it shares with any second metal, so it may still have too few. The etchant is met in hydrochloric acid and the SC-2 clean. Clusters and etchants are crossed systematically, so this needn't be a workable etch, and one step's rate isn't a film's etch rate.", "cluster_smiles": "[OH][Ti]([OH])([OH])[O:2][Ti:1]([OH])([OH])[F]", "etchant_smiles": "[ClH:3]", "numbered_atoms": "1 is the centre, 2 leaves it, and 3 or an atom like it attacks. Protons on N, O, S and halogens are free to move, so the names are of the starting forms.", "total_charge": 0, "method": {"search": "A learned potential (OrbMol-v2), with a correction for the solvent that we fitted to DFT, searched at random for the complexes, intermediates and saddles, with protons passing directly or by way of the other molecules. It kept only paths on which the named etchant breaks the named bond, though a water may bind the centre too, and which leave the cluster's other bonds whole. So an attack by another of the molecules, on another bond or on a capping group may be faster. It also left out structures with a further bridge to a metal, which can be much lower. Most of that search ran on a quicker network that we taught to copy the potential, which then refined the lowest. A second search tried more of the waters on each metal, and other ways of sharing them and their protons, at the minima and saddles of the likelier paths, and a third did so again at those that then seemed to decide the barrier. DFT converged those that seemed clearly lower, and ωB97M-V chose among them. B3LYP-D4 binds each of a metal's ligands about 10 kJ/mol more weakly than ωB97M-V. That, and its liking for H₃O⁺, were then allowed for in choosing those forms, the paths and the side wells. All structures are closed shells, so no path by way of radicals, or of the solid's own electrons and holes, was searched.", "structures_and_vibrations": "B3LYP-D4 in PySCF, in a C-PCM continuum of water with SMD's radii (but at least 2 Å for metals), then converged the lowest candidates, followed each saddle downhill to both its ends by relaxations in short steps, and gave the vibrations, by differences of its forces. Its basis is def2-SVP on H to F, and def2-TZVP on heavier atoms without the main groups' f functions, with diffuse functions on N, chalcogens and halogens. Every structure, vibration and energy here is from DFT or beyond. ", "energies": "Final energies are single points by PySCF, in the def2-TZVPD basis with density fitting, in SMD's continuum of water at 25 °C, with SMD18's radii for Br and I and at least 2 Å for each metal. Elements past Kr have def2's scalar-relativistic core potentials, and there is no other relativity, no spin–orbit coupling and no counterpoise correction. The second continuum is C-PCM, with 1.2 times the van der Waals radii (1.32 Å for H, and at least 2.4 Å for metals) and no surface tensions. The values in a vacuum are on the same structures. There most ions with two or more negative charges don't bind their last electrons, which only the basis holds in. CCSD(T) is a composite estimate of its basis limit in a vacuum, with ωB97M-V's solvation energy added: Hartree–Fock in quadruple zeta, MP2's correlation extrapolated from triple and quadruple zeta (both by PySCF), and Psi4's DLPNO-CCSD(T) less its local MP2 in triple zeta, with its normal cut-offs, but for a tight one on pairs and looser ones on triples. The bases are jun-cc-pV(n+d)Z for H, B to F and Al to Cl, cc-pwCVnZ for the d block, and aug-cc-pwCVnZ less its highest diffuse shell for the heavier p block, with core potentials from Cu on. The d block's outer cores and the heavier p block's d shells are correlated, and other cores are frozen. On 14 small reactions of ours, the local approximation was 0.014 eV (0.6% of their mean size) from canonical CCSD(T) on average, and at most 0.04 eV (3%), and bound every complex a little too weakly.", "charges_and_bond_orders": "Charges, Wiberg's bond orders (both in intrinsic atomic orbitals) and frontier levels are ωB97M-V's in SMD. Atoms are numbered by their lines in that point's own structure, and angles are in degrees.", "free_energies": "A free energy adds to each method's energy the zero-point and thermal terms of a rigid rotor and harmonic oscillator, with Grimme's free-rotor entropy for soft modes, at 1 mol/L. Each state is the lowest arrangement that was found for it, with no symmetry number or entropy of conformers, so values are for one bond. Changes of conformer and of hydrogen bonds, the moves of protons away from an intermediate's centre or within the reactants' and products' complexes, and a metal's uptake of water are all taken to be fast.", "barriers_and_rates": "The barrier is the largest rise in free energy along the path, from the separate reactants, their complex, or any intermediate that is reached before that rise's top. B3LYP-D4, with estimated thermal terms, judges which minima off the path are so reached. But where such a minimum seemed deep enough to raise the barrier, and its way in lay within about 30 kJ/mol of that top, ωB97M-V at 25 °C settles it for all methods. Every method's barrier is along the path that is lowest by ωB97M-V, which needn't be its own lowest. Rates are Eyring's, with no tunnelling or recrossing. The continuum is that of pure water at 25 °C at every temperature, which is a rough stand-in for a hot or concentrated bath, and its own entropy is counted in the energy. Bringing molecules together costs a gas's entropy here, so a barrier from the separate reactants probably grows too fast with temperature, by roughly 15 kJ/mol in 100 K, and these rates give no reliable activation energy."}, "known_errors": "These calculations missed their check against measurements, in every method. On 31 measured rates of molecules in water, ωB97M-V's barriers are 13 kJ/mol (17%) off on average, which is over a hundredfold in rate. It orders 49 of 53 clearly different pairs of molecules' rates rightly, but its differences are about as far off as the measured ones are large. Against 19 etch rates of Si, Ge and their compounds, each taken as one site's barrier, it's 27 kJ/mol (30%) off, and orders only 16 of 21 clear pairs rightly, so it doesn't predict selectivities. Its 22 activation energies are 30 kJ/mol (51%) too low on average. No molecule tested an oxidation, fluoride's attack on Si, or any bond of Si or Ge but Si–O, and nothing tested HfO₂, ZrO₂, a low-k film or any III–V compound but AlN. For metals, ωB97M-V's barriers are 15 kJ/mol (29%) too low on average for eight exchanges on dissolved Al and Ga. Against nine etch rates of metals' oxides they are 44 (54%) too low, and order only 8 of 14 clear pairs rightly. In our own tests, three new searches in place of the one, with an earlier and less thorough way of following them up, moved 102 barriers by 4 kJ/mol (6%) on average, 13 of them by over 10, and by at most 26. Converging and vibrating the structures again in a triple-zeta basis on every atom moved 21 smaller cases' barriers by 1.2 kJ/mol (1.4%) on average, and by at most 4. The forces leave out the grid's response. Adding it, on a finer grid, moved 34 structures' free energies by 0.3 kJ/mol on average (0.4% of a typical barrier), and by at most 3.", "separate_reactants": {"about": "The zero of every level is the cluster alone at 1 mol/L, and the etchant together with its waters at 1 mol/L, each in the continuum. That leaves out the coming together of Cl⁻ and H₃O⁺ from a dilute bath, whose free energy is +22 kJ/mol by ωB97M-V at 1 mol/L, from three waters round each. Its metal has taken up no more water there, so the other levels include any that it then binds.", "cluster": {"centre": "Ti6", "centre's_charge": 1.58, "centre's_neighbours": [{"atoms": "Ti6–O5", "group": "O(Ti), which leaves", "length_ang": 1.784, "bond_order": 1.05, "charge": -0.74, "hydrogen_bonds_accepted": 0}, {"atoms": "Ti6–O7", "group": "OH", "length_ang": 1.8, "bond_order": 1.02, "charge": -0.77, "hydrogen_bonds_accepted": 0, "angle_from_the_leaving_atom": 112}, {"atoms": "Ti6–O8", "group": "OH", "length_ang": 1.827, "bond_order": 0.93, "charge": -0.79, "hydrogen_bonds_accepted": 1, "angle_from_the_leaving_atom": 105}, {"atoms": "Ti6–F9", "group": "F", "length_ang": 1.811, "bond_order": 0.76, "charge": -0.53, "hydrogen_bonds_accepted": 0, "angle_from_the_leaving_atom": 110}], "highest_filled_eV": -11.323, "lowest_empty_eV": 0.378}, "etchant_with_its_waters": {"molecules": "Cl⁻ + H₃O⁺ + 2 H₂O", "highest_filled_eV": -9.665}}, "mechanism": "binding first: the metal takes a new group, beside its waters or in place of one, and the bond breaks afterwards", "lowest_path_found": [{"point": "the reactants' complex", "molecules": "Ti₂H₁₂O₉F⁺ + Cl⁻", "free_energy_at_25_C_kJ_per_mol": {"ωB97M-V": -43.6, "PBE0-D3(BJ)": -23.3, "r²SCAN-D4": -37.7, "LC-ωPBE-D3(BJ)": -32.3, "ωB97M-V in C-PCM": -59.5}, "energy_without_thermal_terms_by_ωB97M-V_kJ_per_mol": -119.1, "centre": "Ti6", "centre's_charge": 1.53, "centre's_neighbours": [{"atoms": "Ti6–O5", "group": "O(Ti), which leaves", "length_ang": 1.815, "bond_order": 0.99, "charge": -0.68, "hydrogen_bonds_accepted": 0}, {"atoms": "Ti6–O7", "group": "OH₂", "length_ang": 2.168, "bond_order": 0.3, "charge": -0.71, "hydrogen_bonds_accepted": 0, "angle_from_the_leaving_atom": 162}, {"atoms": "Ti6–O8", "group": "OH₂", "length_ang": 2.158, "bond_order": 0.32, "charge": -0.73, "hydrogen_bonds_accepted": 0, "angle_from_the_leaving_atom": 88}, {"atoms": "Ti6–F9", "group": "F", "length_ang": 1.814, "bond_order": 0.79, "charge": -0.5, "hydrogen_bonds_accepted": 0, "angle_from_the_leaving_atom": 100}, {"atoms": "Ti6–O11", "group": "OH", "length_ang": 1.814, "bond_order": 1.04, "charge": -0.74, "hydrogen_bonds_accepted": 0, "angle_from_the_leaving_atom": 104}, {"atoms": "Ti6–O13", "group": "OH₂", "length_ang": 2.156, "bond_order": 0.33, "charge": -0.73, "hydrogen_bonds_accepted": 0, "angle_from_the_leaving_atom": 88}]}, {"point": "saddle 1", "what": "Between the two ends of its descents, Ti6–Cl10 forms.", "unstable_mode_per_cm": "52i", "that_mode_mostly_changes": ["Ti6–Cl10"], "free_energy_at_25_C_kJ_per_mol": {"ωB97M-V": -1.7, "PBE0-D3(BJ)": 23.4, "r²SCAN-D4": 7.7, "LC-ωPBE-D3(BJ)": 8.6, "ωB97M-V in C-PCM": -13.1}, "energy_without_thermal_terms_by_ωB97M-V_kJ_per_mol": -69.3, "centre": "Ti6", "centre's_charge": 1.56, "centre's_neighbours": [{"atoms": "Ti6–O5", "group": "OH(Ti), which leaves", "length_ang": 1.938, "bond_order": 0.63, "charge": -0.77, "hydrogen_bonds_accepted": 0}, {"atoms": "Ti6–O7", "group": "OH", "length_ang": 1.84, "bond_order": 0.91, "charge": -0.76, "hydrogen_bonds_accepted": 1, "angle_from_the_leaving_atom": 94}, {"atoms": "Ti6–F9", "group": "F", "length_ang": 1.827, "bond_order": 0.74, "charge": -0.53, "hydrogen_bonds_accepted": 0, "angle_from_the_leaving_atom": 91}, {"atoms": "Ti6–Cl10", "group": "Cl", "length_ang": 3.283, "bond_order": 0.1, "charge": -0.77, "hydrogen_bonds_accepted": 2, "angle_from_the_leaving_atom": 80}, {"atoms": "Ti6–O12", "group": "OH", "length_ang": 1.791, "bond_order": 1.09, "charge": -0.72, "hydrogen_bonds_accepted": 0, "angle_from_the_leaving_atom": 101}, {"atoms": "Ti6–O13", "group": "OH₂", "length_ang": 2.156, "bond_order": 0.31, "charge": -0.69, "hydrogen_bonds_accepted": 0, "angle_from_the_leaving_atom": 161}]}, {"point": "intermediate 1", "what": "an intermediate with the bond whole, and a new group other than water on the metal", "molecules": "Ti₂H₁₂O₉ClF", "free_energy_at_25_C_kJ_per_mol": {"ωB97M-V": -35.8, "PBE0-D3(BJ)": -5.7, "r²SCAN-D4": -19.9, "LC-ωPBE-D3(BJ)": -28.0, "ωB97M-V in C-PCM": -51.0}, "energy_without_thermal_terms_by_ωB97M-V_kJ_per_mol": -107.9, "centre": "Ti6", "centre's_charge": 1.36, "centre's_neighbours": [{"atoms": "Ti6–O5", "group": "OH(Ti), which leaves", "length_ang": 2.02, "bond_order": 0.48, "charge": -0.8, "hydrogen_bonds_accepted": 0}, {"atoms": "Ti6–O1", "group": "OH₂", "length_ang": 2.545, "bond_order": 0.12, "charge": -0.76, "hydrogen_bonds_accepted": 0, "angle_from_the_leaving_atom": 74}, {"atoms": "Ti6–O8", "group": "O", "length_ang": 1.663, "bond_order": 1.78, "charge": -0.69, "hydrogen_bonds_accepted": 1, "angle_from_the_leaving_atom": 97}, {"atoms": "Ti6–F9", "group": "F", "length_ang": 1.853, "bond_order": 0.68, "charge": -0.57, "hydrogen_bonds_accepted": 0, "angle_from_the_leaving_atom": 93}, {"atoms": "Ti6–Cl10", "group": "Cl", "length_ang": 2.394, "bond_order": 0.63, "charge": -0.58, "hydrogen_bonds_accepted": 0, "angle_from_the_leaving_atom": 157}, {"atoms": "Ti6–O11", "group": "OH₂", "length_ang": 2.171, "bond_order": 0.3, "charge": -0.73, "hydrogen_bonds_accepted": 0, "angle_from_the_leaving_atom": 81}]}, {"point": "saddle 2", "what": "Between the two ends of its descents, Ti6–O5 breaks.", "unstable_mode_per_cm": "74i", "that_mode_mostly_changes": ["O5–Ti6"], "free_energy_at_25_C_kJ_per_mol": {"ωB97M-V": -3.7, "PBE0-D3(BJ)": 13.8, "r²SCAN-D4": 8.2, "LC-ωPBE-D3(BJ)": -2.3, "ωB97M-V in C-PCM": -1.5}, "energy_without_thermal_terms_by_ωB97M-V_kJ_per_mol": -78.0, "centre": "Ti6", "centre's_charge": 1.36, "centre's_neighbours": [{"atoms": "Ti6–O5", "group": "OH(Ti), which leaves", "length_ang": 3.231, "bond_order": 0, "charge": -0.78, "hydrogen_bonds_accepted": 0}, {"atoms": "Ti6–O7", "group": "O", "length_ang": 1.633, "bond_order": 1.97, "charge": -0.65, "hydrogen_bonds_accepted": 0, "angle_from_the_leaving_atom": 176}, {"atoms": "Ti6–O8", "group": "OH₂", "length_ang": 2.098, "bond_order": 0.36, "charge": -0.72, "hydrogen_bonds_accepted": 0, "angle_from_the_leaving_atom": 73}, {"atoms": "Ti6–F9", "group": "F", "length_ang": 1.871, "bond_order": 0.62, "charge": -0.55, "hydrogen_bonds_accepted": 1, "angle_from_the_leaving_atom": 74}, {"atoms": "Ti6–Cl10", "group": "Cl", "length_ang": 2.365, "bond_order": 0.66, "charge": -0.56, "hydrogen_bonds_accepted": 0, "angle_from_the_leaving_atom": 74}, {"atoms": "Ti6–O12", "group": "OH₂", "length_ang": 2.102, "bond_order": 0.35, "charge": -0.71, "hydrogen_bonds_accepted": 0, "angle_from_the_leaving_atom": 86}]}, {"point": "the products' complex", "molecules": "TiH₆O₄ClF + TiH₆O₅", "free_energy_at_25_C_kJ_per_mol": {"ωB97M-V": -19.3, "PBE0-D3(BJ)": 3.0, "r²SCAN-D4": -6.2, "LC-ωPBE-D3(BJ)": -13.6, "ωB97M-V in C-PCM": -31.7}, "energy_without_thermal_terms_by_ωB97M-V_kJ_per_mol": -85.5, "centre": "Ti6", "centre's_charge": 1.36, "centre's_neighbours": [{"atoms": "Ti6–O5", "group": "OH(Ti), which leaves", "length_ang": 4.144, "bond_order": 0, "charge": -0.8, "hydrogen_bonds_accepted": 1}, {"atoms": "Ti6–O7", "group": "OH₂", "length_ang": 2.144, "bond_order": 0.32, "charge": -0.72, "hydrogen_bonds_accepted": 0}, {"atoms": "Ti6–O8", "group": "OH₂", "length_ang": 2.086, "bond_order": 0.38, "charge": -0.71, "hydrogen_bonds_accepted": 0}, {"atoms": "Ti6–F9", "group": "F", "length_ang": 1.852, "bond_order": 0.68, "charge": -0.57, "hydrogen_bonds_accepted": 0}, {"atoms": "Ti6–Cl10", "group": "Cl", "length_ang": 2.37, "bond_order": 0.67, "charge": -0.56, "hydrogen_bonds_accepted": 0}, {"atoms": "Ti6–O11", "group": "OH₂", "length_ang": 2.497, "bond_order": 0.13, "charge": -0.76, "hydrogen_bonds_accepted": 0}, {"atoms": "Ti6–O12", "group": "O", "length_ang": 1.656, "bond_order": 1.82, "charge": -0.66, "hydrogen_bonds_accepted": 1}]}], "barrier": {"at_25_C_kJ_per_mol": {"ωB97M-V": 41.9, "PBE0-D3(BJ)": 46.7, "r²SCAN-D4": 45.9, "LC-ωPBE-D3(BJ)": 47.2, "ωB97M-V in C-PCM": 58.0}, "range_over_the_methods_kJ_per_mol": 16.1, "that_range_as_percent_of_ωB97M-V's_barrier": 38, "by_ωB97M-V_it_runs": "from the reactants' complex to saddle 1", "its_parts_by_ωB97M-V_kJ_per_mol": {"energy_in_a_vacuum": 74.9, "the_continuum": -25.1, "zero_point_energy": -6.4, "thermal_enthalpy": 0.9, "minus_T_times_entropy": -2.4}, "the_same_rise_by_the_structures'_B3LYP-D4_kJ_per_mol": 47.7}, "rates": [{"celsius": 25, "barrier_by_ωB97M-V_kJ_per_mol": 41.9, "log10_of_the_rate_per_second_with_1_mol_per_L_of_etchant_with_its_parts_together": {"ωB97M-V": 5.4, "PBE0-D3(BJ)": 4.6, "r²SCAN-D4": 4.8, "LC-ωPBE-D3(BJ)": 4.5, "ωB97M-V in C-PCM": 2.6}}, {"celsius": 80, "barrier_by_ωB97M-V_kJ_per_mol": 41.7, "log10_of_the_rate_per_second_with_1_mol_per_L_of_etchant_with_its_parts_together": {"ωB97M-V": 6.7, "PBE0-D3(BJ)": 6.0, "r²SCAN-D4": 6.0, "LC-ωPBE-D3(BJ)": 5.9, "ωB97M-V in C-PCM": 4.2}}], "another_path": {"mechanism": "binding first: the metal takes a new group, beside its waters or in place of one, and the bond breaks afterwards", "points": ["the reactants' complex", {"point": "saddle 3", "what": "Between the two ends of its descents, Ti6–Cl10 forms.", "unstable_mode_per_cm": "67i", "that_mode_mostly_changes": ["Ti6–Cl10"], "free_energy_at_25_C_kJ_per_mol": {"ωB97M-V": -29.3, "PBE0-D3(BJ)": -11.9, "r²SCAN-D4": -22.2, "LC-ωPBE-D3(BJ)": -20.4, "ωB97M-V in C-PCM": -44.3}, "energy_without_thermal_terms_by_ωB97M-V_kJ_per_mol": -103.7, "centre": "Ti6", "centre's_charge": 1.54, "centre's_neighbours": [{"atoms": "Ti6–O5", "group": "O(Ti), which leaves", "length_ang": 1.784, "bond_order": 1.02, "charge": -0.72, "hydrogen_bonds_accepted": 0}, {"atoms": "Ti6–O7", "group": "OH", "length_ang": 1.841, "bond_order": 0.87, "charge": -0.8, "hydrogen_bonds_accepted": 1, "angle_from_the_leaving_atom": 112}, {"atoms": "Ti6–F9", "group": "F", "length_ang": 1.805, "bond_order": 0.8, "charge": -0.51, "hydrogen_bonds_accepted": 0, "angle_from_the_leaving_atom": 105}, {"atoms": "Ti6–Cl10", "group": "Cl", "length_ang": 3.178, "bond_order": 0.12, "charge": -0.73, "hydrogen_bonds_accepted": 2, "angle_from_the_leaving_atom": 80}, {"atoms": "Ti6–O13", "group": "OH", "length_ang": 1.82, "bond_order": 0.98, "charge": -0.79, "hydrogen_bonds_accepted": 0, "angle_from_the_leaving_atom": 113}]}, {"point": "intermediate 2", "what": "an intermediate with the bond whole, and a new group other than water on the metal", "molecules": "Ti₂H₁₀O₈ClF + H₂O", "free_energy_at_25_C_kJ_per_mol": {"ωB97M-V": -43.0, "PBE0-D3(BJ)": -23.0, "r²SCAN-D4": -32.6, "LC-ωPBE-D3(BJ)": -38.5, "ωB97M-V in C-PCM": -52.8}, "energy_without_thermal_terms_by_ωB97M-V_kJ_per_mol": -121.3, "centre": "Ti6", "centre's_charge": 1.38, "centre's_neighbours": [{"atoms": "Ti6–O5", "group": "O(Ti), which leaves", "length_ang": 1.927, "bond_order": 0.63, "charge": -0.71, "hydrogen_bonds_accepted": 0}, {"atoms": "Ti6–O7", "group": "O", "length_ang": 1.662, "bond_order": 1.76, "charge": -0.72, "hydrogen_bonds_accepted": 1, "angle_from_the_leaving_atom": 104}, {"atoms": "Ti6–F9", "group": "F", "length_ang": 1.864, "bond_order": 0.65, "charge": -0.58, "hydrogen_bonds_accepted": 0, "angle_from_the_leaving_atom": 145}, {"atoms": "Ti6–Cl10", "group": "Cl", "length_ang": 2.425, "bond_order": 0.57, "charge": -0.56, "hydrogen_bonds_accepted": 1, "angle_from_the_leaving_atom": 90}, {"atoms": "Ti6–O12", "group": "OH₂", "length_ang": 2.117, "bond_order": 0.34, "charge": -0.72, "hydrogen_bonds_accepted": 0, "angle_from_the_leaving_atom": 83}]}, {"point": "saddle 4", "what": "Between the two ends of its descents, Ti6–O5 breaks.", "unstable_mode_per_cm": "56i", "that_mode_mostly_changes": ["O5–Ti6"], "free_energy_at_25_C_kJ_per_mol": {"ωB97M-V": -1.5, "PBE0-D3(BJ)": 26.7, "r²SCAN-D4": 16.0, "LC-ωPBE-D3(BJ)": 1.8, "ωB97M-V in C-PCM": -8.7}, "energy_without_thermal_terms_by_ωB97M-V_kJ_per_mol": -75.4, "centre": "Ti6", "centre's_charge": 1.35, "centre's_neighbours": [{"atoms": "Ti6–O5", "group": "O(Ti), which leaves", "length_ang": 2.9, "bond_order": 0.06, "charge": -0.69, "hydrogen_bonds_accepted": 1}, {"atoms": "Ti6–O7", "group": "O", "length_ang": 1.632, "bond_order": 1.99, "charge": -0.64, "hydrogen_bonds_accepted": 0, "angle_from_the_leaving_atom": 162}, {"atoms": "Ti6–O8", "group": "OH₂", "length_ang": 2.123, "bond_order": 0.33, "charge": -0.72, "hydrogen_bonds_accepted": 0, "angle_from_the_leaving_atom": 59}, {"atoms": "Ti6–F9", "group": "F", "length_ang": 1.886, "bond_order": 0.59, "charge": -0.56, "hydrogen_bonds_accepted": 1, "angle_from_the_leaving_atom": 89}, {"atoms": "Ti6–Cl10", "group": "Cl", "length_ang": 2.372, "bond_order": 0.65, "charge": -0.57, "hydrogen_bonds_accepted": 0, "angle_from_the_leaving_atom": 83}, {"atoms": "Ti6–O12", "group": "OH₂", "length_ang": 2.083, "bond_order": 0.38, "charge": -0.72, "hydrogen_bonds_accepted": 0, "angle_from_the_leaving_atom": 74}]}, "the products' complex"], "barrier_at_25_C_kJ_per_mol": {"ωB97M-V": 42.2, "PBE0-D3(BJ)": 50.1, "r²SCAN-D4": 53.7, "LC-ωPBE-D3(BJ)": 40.3, "ωB97M-V in C-PCM": 50.8}}, "a_third_path": {"mechanism": "binding first: the metal takes a new group, beside its waters or in place of one, and the bond breaks afterwards", "points": ["the reactants' complex", "saddle 3", "intermediate 2", {"point": "saddle 5", "what": "Between the two ends of its descents, H23 moves from O12 to O5.", "unstable_mode_per_cm": "688i", "that_mode_mostly_changes": ["O12–H23", "O5–H23"], "free_energy_at_25_C_kJ_per_mol": {"ωB97M-V": 1.4, "PBE0-D3(BJ)": 4.1, "r²SCAN-D4": 1.5, "LC-ωPBE-D3(BJ)": -1.8, "ωB97M-V in C-PCM": 1.4}, "energy_without_thermal_terms_by_ωB97M-V_kJ_per_mol": -58.3, "centre": "Ti6", "centre's_charge": 1.37, "centre's_neighbours": [{"atoms": "Ti6–O5", "group": "OH(Ti), which leaves", "length_ang": 2.014, "bond_order": 0.48, "charge": -0.78, "hydrogen_bonds_accepted": 0}, {"atoms": "Ti6–O7", "group": "OH₂", "length_ang": 2.131, "bond_order": 0.32, "charge": -0.72, "hydrogen_bonds_accepted": 0, "angle_from_the_leaving_atom": 80}, {"atoms": "Ti6–O8", "group": "O", "length_ang": 1.651, "bond_order": 1.83, "charge": -0.67, "hydrogen_bonds_accepted": 1, "angle_from_the_leaving_atom": 104}, {"atoms": "Ti6–F9", "group": "F", "length_ang": 1.85, "bond_order": 0.69, "charge": -0.57, "hydrogen_bonds_accepted": 0, "angle_from_the_leaving_atom": 90}, {"atoms": "Ti6–Cl10", "group": "Cl", "length_ang": 2.38, "bond_order": 0.64, "charge": -0.57, "hydrogen_bonds_accepted": 0, "angle_from_the_leaving_atom": 148}], "other_changing_bonds": [{"atoms": "O5–H23", "length_ang": 1.174, "bond_order": 0.45}, {"atoms": "O12–H23", "length_ang": 1.252, "bond_order": 0.38}]}, "intermediate 1", "saddle 2", "the products' complex"], "barrier_at_25_C_kJ_per_mol": {"ωB97M-V": 45.0, "PBE0-D3(BJ)": 37.1, "r²SCAN-D4": 45.9, "LC-ωPBE-D3(BJ)": 36.7, "ωB97M-V in C-PCM": 60.9}}, "net_reaction": {"about": "That bond's reaction with the neutral reagent, between separate molecules in the continuum with no explicit water, each at 1 mol/L but for water, which is pure. Against eight measured equilibria, ωB97M-V's net reactions are 28 kJ/mol (109%) too favourable for the four in which HF replaces a borate's OH, and 6 (47%) off on average for the rest.", "smiles": "Cl + [OH][Ti]([OH])([OH])[O][Ti]([OH])([OH])[F] >> [OH][Ti]([OH])([F])[Cl] + [OH][Ti]([OH])([OH])[OH]", "free_energy_at_25_C_kJ_per_mol": {"ωB97M-V": -16.5, "PBE0-D3(BJ)": -18.0, "r²SCAN-D4": -16.9, "LC-ωPBE-D3(BJ)": -13.8, "CCSD(T)": -13.2, "ωB97M-V in C-PCM": -13.6}, "energy_without_thermal_terms_by_ωB97M-V_kJ_per_mol": -0.6}, "starts_in_the_search": 10325, "series": ["M(OH)₂F–OM(OH)₃, in which what changes is the element M", "Ti(OH)₂F–OTi(OH)₃ with each etchant"], "structures_ang": {"the separate cluster": ["O -1.925 -0.569 -0.131", "Ti -0.683 -0.409 -1.431", "O -1.068 0.923 -2.610", "O -0.479 -1.943 -2.391", "O 0.846 -0.020 -0.483", "Ti 1.305 0.154 1.232", "O 1.977 1.783 1.598", "O -0.243 -0.149 2.154", "F 2.538 -1.098 1.671", "H -1.635 -0.459 0.803", "H -1.525 1.748 -2.380", "H -0.603 -2.835 -2.029", "H 1.986 2.567 1.023", "H -0.491 0.308 2.975"], "the reactants' complex": ["O -1.275 -0.012 1.707", "Ti -1.932 0.189 -0.031", "O -3.345 1.324 -0.326", "O -1.555 -1.213 -1.201", "O -0.518 1.203 -0.572", "Ti 1.289 1.149 -0.736", "O 3.332 0.424 -0.749", "O 1.350 0.193 1.198", "F 1.476 1.702 -2.454", "Cl 3.015 -2.360 0.483", "O 1.835 2.684 0.063", "O -3.617 -1.170 0.607", "O 1.085 -0.881 -1.436", "H -1.685 -0.611 2.350", "H -3.200 2.256 -0.557", "H -2.095 -2.012 -1.303", "H 3.959 1.008 -0.290", "H 0.429 0.033 1.547", "H -4.251 -0.772 1.226", "H 1.602 -1.565 -0.945", "H 2.044 2.794 1.004", "H -3.371 -2.026 0.995", "H 1.818 -0.675 1.216", "H 3.479 -0.487 -0.379", "H 0.132 -1.173 -1.416"], "saddle 1": ["O -1.362 -0.144 -1.476", "Ti -0.923 -1.861 -0.207", "O 0.152 -2.608 -1.496", "O -2.557 -2.489 -0.752", "O 0.696 -0.637 0.396", "Ti 1.588 1.061 0.116", "O 0.095 1.881 -0.579", "O -1.924 -0.612 1.292", "F 2.584 0.810 1.627", "Cl -0.644 1.964 2.347", "O -0.570 -3.032 1.166", "O 2.664 0.676 -1.263", "O 2.283 3.078 0.429", "H -0.472 2.252 0.136", "H 1.097 -2.387 -1.529", "H -3.135 -2.096 -1.425", "H 3.198 3.221 0.722", "H -2.834 -0.357 1.070", "H -2.300 0.100 -1.532", "H 2.362 0.629 -2.187", "H -0.968 -2.883 2.039", "H -0.875 0.690 -1.233", "H -1.479 0.217 1.623", "H 1.223 -1.206 0.983", "H 2.102 3.734 -0.264"], "intermediate 1": ["O 0.838 2.621 -1.715", "Ti 0.757 -1.404 0.441", "O 2.402 -1.389 -0.362", "O 1.098 -0.221 1.838", "O 0.064 0.137 -0.715", "Ti -1.208 1.693 -0.520", "O 0.049 -2.559 -1.347", "O -2.381 0.884 0.336", "F -1.791 1.581 -2.276", "Cl -1.867 3.979 -0.256", "O 0.140 2.137 1.123", "O -1.377 -1.489 0.882", "O 0.812 -3.009 1.321", "H 1.412 3.112 -1.105", "H -1.585 -1.769 1.787", "H 1.097 -0.515 2.763", "H -0.472 -3.353 -1.144", "H -1.854 -0.621 0.735", "H 0.607 3.261 -2.407", "H 0.522 1.301 1.520", "H -0.212 2.670 1.852", "H -0.501 -2.029 -1.947", "H 0.772 0.408 -1.323", "H 0.067 -3.519 1.675", "H 2.609 -1.906 -1.156"], "saddle 2": ["O -0.487 0.812 1.728", "Ti 0.931 1.224 0.563", "O -0.102 2.335 -0.530", "O 2.235 2.415 1.067", "O 1.300 0.050 -0.783", "Ti -1.601 -1.111 -1.603", "O -3.039 -1.675 -2.134", "O -1.577 0.915 -2.151", "F -0.828 -2.412 -0.502", "Cl -0.194 -1.564 -3.449", "O 1.994 -0.139 1.911", "O -2.293 -0.265 0.193", "O 0.965 -2.551 1.534", "H 2.954 -0.163 1.773", "H -0.469 3.184 -0.237", "H 2.465 3.181 0.516", "H 1.602 -3.239 1.290", "H -1.031 1.524 -1.556", "H -1.632 0.145 0.838", "H -3.034 0.357 0.114", "H 1.497 -0.889 -0.645", "H -0.309 0.326 2.549", "H -1.344 1.128 -3.068", "H 1.668 -1.082 1.799", "H 0.332 -2.508 0.782"], "the products' complex": ["O -1.728 1.389 2.905", "Ti -1.044 -0.083 2.116", "O -0.317 -1.963 1.246", "O -1.548 -1.268 3.444", "O -1.978 -0.008 0.487", "Ti 1.344 -0.586 -1.921", "O -0.737 -0.079 -1.833", "O 1.472 0.925 -0.489", "F 0.865 -1.397 -3.516", "Cl 3.644 -0.401 -2.463", "O 1.206 1.554 -3.200", "O 1.338 -1.813 -0.810", "O 0.748 0.473 1.983", "H -1.942 -0.923 4.260", "H 0.316 -1.917 0.472", "H -2.249 1.581 3.698", "H 1.014 1.236 2.521", "H 1.202 1.822 -0.741", "H -2.656 0.682 0.409", "H -1.195 -0.069 -0.938", "H 1.897 1.641 -3.875", "H 1.194 0.763 0.467", "H -1.292 -0.616 -2.421", "H 0.369 1.634 -3.684", "H 0.078 -2.577 1.883"], "saddle 3": ["O 2.247 0.645 0.451", "Ti 0.468 -0.293 1.332", "O 0.960 0.264 2.989", "O 0.506 -1.235 -0.630", "O -0.390 1.166 0.608", "Ti -1.387 2.005 -0.610", "O -2.057 0.853 -1.880", "O -2.152 -1.696 -0.785", "F -2.865 2.541 0.276", "Cl 1.148 1.254 -2.374", "O 1.942 -1.889 1.574", "O -0.951 -1.347 1.722", "O -0.653 3.563 -1.200", "H 3.043 0.092 0.401", "H 1.779 0.721 3.238", "H -0.406 -1.559 -0.841", "H -1.555 0.711 -2.701", "H -2.649 -2.352 -1.296", "H -2.305 -0.824 -1.219", "H 1.993 -2.285 2.459", "H 1.867 -2.626 0.945", "H 0.723 -0.581 -1.338", "H -1.586 -1.597 1.016", "H 2.078 0.971 -0.469", "H 0.200 3.498 -1.667"], "intermediate 2": ["O -0.677 -0.364 1.592", "Ti 0.679 0.916 0.387", "O -0.788 1.996 -0.034", "O 2.082 2.034 -0.044", "O 0.603 -0.256 -0.909", "Ti 0.116 -2.078 -1.308", "O -0.816 -2.537 -0.010", "O 0.724 1.872 2.391", "F 0.061 -3.393 -2.626", "Cl 2.335 -2.797 -0.646", "O 2.085 -0.426 1.417", "O -1.296 -1.142 -2.578", "O -2.677 0.827 -1.540", "H -1.853 -0.396 -2.181", "H -0.974 2.805 0.466", "H 2.823 1.709 -0.580", "H -3.366 0.492 -0.946", "H 0.430 1.333 3.144", "H -1.557 0.029 1.704", "H -1.904 -1.733 -3.051", "H 2.926 -0.026 1.691", "H -0.822 -1.222 1.107", "H 1.579 2.252 2.654", "H 2.318 -1.198 0.852", "H -2.032 1.303 -0.951"], "saddle 4": ["O 0.401 -0.969 1.583", "Ti 0.512 0.954 0.516", "O -1.404 1.076 0.533", "O 1.036 2.743 0.311", "O 0.681 0.265 -0.999", "Ti -0.943 -2.003 -1.791", "O -1.975 -2.967 -2.608", "O -0.398 -0.494 -3.182", "F -0.954 -2.596 0.000", "Cl 1.164 -3.011 -2.206", "O 2.548 0.615 1.305", "O -2.291 -0.520 -1.223", "O 0.269 1.546 2.903", "H -3.194 -0.820 -1.034", "H -1.885 1.302 1.342", "H 1.336 3.050 -0.558", "H 1.118 1.810 3.292", "H 0.162 0.049 -2.551", "H 0.014 -0.908 2.470", "H -2.015 0.131 -0.474", "H 3.252 1.123 0.869", "H -0.131 -1.636 1.083", "H 0.164 -0.742 -3.933", "H 2.846 -0.310 1.316", "H -0.313 2.311 3.036"], "saddle 5": ["O -2.889 1.931 -1.145", "Ti -2.134 0.745 -0.011", "O -2.552 -0.982 -0.459", "O -2.685 1.152 1.666", "O -0.297 0.845 -0.043", "Ti 0.980 1.145 1.485", "O 0.599 -0.938 1.714", "O 2.464 1.215 0.765", "F 0.395 2.893 1.640", "Cl 1.421 0.996 3.819", "O -0.192 -2.385 -0.388", "O 0.717 -0.330 -1.905", "O 3.295 0.197 -1.598", "H -2.524 2.199 -2.005", "H -3.234 -1.233 -1.104", "H -2.718 0.524 2.406", "H 0.362 -1.529 0.945", "H 0.569 -1.250 -1.582", "H 1.708 -0.170 -1.880", "H -0.223 -3.353 -0.359", "H -1.126 -2.070 -0.445", "H 1.112 -1.460 2.350", "H 0.209 0.324 -0.966", "H 3.623 0.905 -2.174", "H 3.120 0.629 -0.724"]}, "run_times": ["search by a learned potential (OrbMol-v2) plus a model of solvation (25 atoms): 570 s on 32 vCPUs (AMD EPYC).", "convergence of saddles, with the descents to their ends, by B3LYP-D4 in C-PCM water, in PySCF, 9 runs (25 atoms): 671 to 1,609 s each on 16 vCPUs (AMD EPYC, Intel Xeon).", "relaxation of the lowest candidates by B3LYP-D4 in C-PCM water, in PySCF, 13 runs (25 atoms): 173 to 885 s each on 16 vCPUs (AMD EPYC, Intel Xeon).", "search by a learned potential (OrbMol-v2) plus a model of solvation, 6 runs (11 to 25 atoms): 124 to 1,673 s each on 16 vCPUs (AMD EPYC, Intel Xeon).", "vibrations by B3LYP-D4 in C-PCM water, in PySCF, 9 runs (25 atoms): 627 to 916 s each on 32 vCPUs (AMD EPYC, Intel Xeon).", "def2-TZVPD single points in PySCF, in four functionals in SMD water, and in ωB97M-V also in C-PCM and a vacuum, 18 runs (25 atoms): 861 to 1,476 s each on 8 vCPUs (AMD EPYC, Intel Xeon).", "relaxation of the lowest candidates by B3LYP-D4 in C-PCM water, in PySCF (14 atoms): 342 s on 8 vCPUs (AMD EPYC).", "vibrations by B3LYP-D4 in C-PCM water, in PySCF (14 atoms): 234 s on 16 vCPUs (AMD EPYC).", "relaxation of the lowest candidates by B3LYP-D4 in C-PCM water, in PySCF, 4 runs (2 to 11 atoms): 16 to 324 s each on 4 vCPUs (AMD EPYC).", "vibrations by B3LYP-D4 in C-PCM water, in PySCF, 4 runs (2 to 11 atoms): 7 to 170 s each on 4 vCPUs (AMD EPYC, Intel Xeon).", "search by a learned potential (OrbMol-v2) plus a model of solvation, 3 runs (2 to 9 atoms): 9 to 205 s each on 4 vCPUs (AMD EPYC, Intel Xeon).", "def2-TZVPD single points in PySCF, in four functionals in SMD water, and in ωB97M-V also in C-PCM and a vacuum, 5 runs (2 to 14 atoms): 9 to 505 s each on 4 vCPUs (AMD EPYC)."]}